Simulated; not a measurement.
{"series": "the dangling bond left at site 124 in a stack of SiO₂ on Si(110), and in stacks of the same bonding, by the channel's share of Ge", "what_changes": "the channel's share of Ge", "about": "These values are gathered from the members' own records, and the series may have further members that aren't given here. A pair of members is compared in the methods that have both. The methods disagree on it if two put it in opposite orders, each by more than any stated margin, and it's otherwise too close to tell if one is within that margin. Signs are counted likewise. A percentage is null where the mean size is within the margin. Agreement between methods doesn't show that they're right.", "quantities": [{"quantity": "the level +1/0, in eV over the valence edge that each member names", "methods_and_checks": ["Plane-wave PAW DFT, with waves that fade out about a cutoff of 510 eV and end at 561, the one k-point (¼, ¼, ¼) and 0.01 eV of Gaussian smearing. The meta-GGA r²SCAN and the screened hybrid HSE06 each relaxed all the atoms, at a fixed lattice. Each cell is a periodic stack of 200 to 350 atoms or so, and a charge's images are corrected for in a model of layered dielectrics. Each charge has the lowest form that a search found near that site with the charge kept at the defect. Where a level lies outside the stack's gap, one of its charges is only metastable, and may lie several eV over a form that gives its carrier to the bands. A layer's band edges are calculated apart, in the same functional on a k-mesh, and lined up by the potential at its inner atoms. They are the bulk material's, and lack a thin layer's confinement, though a monolayer's are those of the lone sheet. A crystal's have r²SCAN's shift from spin–orbit coupling, which nothing else has, and a glass's lie in the tails of its bands. Against 10 measured levels of dangling bonds at Si and SiC under SiO₂, HSE06 was 0.58 eV off on average (28% of the gap). That failed our check, as it did no better between like cases than predicting no change. On Si its +1/0 levels were on average 0.31 eV too low (28%), and its 0/−1 levels 0.13 eV too high (12%). On SiC those of a C adatom over a second-layer C, which may not be the measured centre, were 2.01 eV too high (62%). Against 46 measured levels of main-group defects in bulk crystals, placed in the middle of such stacks' channels, HSE06 gave a value for 43, and was 0.13 eV off on average (7% of the gap). That missed our marks, but beat predicting no change between like cases. Against 24 measured levels of transition metals placed likewise, HSE06 was 0.18 eV off on average (13% of the gap). That passed our check. Against 9 measured levels in insulators, which are less surely assigned, HSE06 gave a value for 7, and was 0.54 eV off on average (8% of the insulator's calculated gap), mostly too low. That missed our marks, but beat predicting no change between like cases. Against 36 measured valence offsets at insulators, HSE06 was 0.73 eV off on average (36% of their size), mostly too low. That missed our marks, but beat predicting no change between like cases. HSE06's isotropic hyperfine couplings were a median of 22% from 9 measured ones. That missed our marks, but beat predicting no change between like cases."], "members": [{"member": "0%: a dangling bond on Si, backed by three Si (a centre of the Pb family), 0.8 Å into the Si from interface 2, Si(110) under SiO₂ (at H124), from the valence edge of Si", "HSE06": 0.16, "HISS": 0.25, "TASK": -0.07, "r²SCAN": -0.06}, {"member": "25%: a dangling bond on Si, backed by three Si (a centre of the Pb family), 0.8 Å into the Si₀.₇₅Ge₀.₂₅ from interface 2, strained Si₀.₇₅Ge₀.₂₅(110) under SiO₂ (at H124), from the valence edge of Si₀.₇₅Ge₀.₂₅", "HSE06": -0.04, "HISS": 0.02, "TASK": -0.26, "r²SCAN": -0.23}], "agreement": {"margin": 0.05, "HISS against HSE06": {"on_each_member's_sign": {"agree": 1, "disagree": 0, "too_close_to_tell": 1}, "on_each_pair's_order": {"agree": 1, "disagree": 0}, "mean_difference": 0.075, "mean_absolute_difference_as_percent_of_the_mean_size": 75.0, "mean_absolute_difference_in_changes_between_members_as_percent_of_their_mean_size": 15.0}, "TASK against HSE06": {"on_each_member's_sign": {"agree": 0, "disagree": 1, "too_close_to_tell": 1}, "on_each_pair's_order": {"agree": 1, "disagree": 0}, "mean_difference": -0.225, "mean_absolute_difference_as_percent_of_the_mean_size": 225.0, "mean_absolute_difference_in_changes_between_members_as_percent_of_their_mean_size": 5.0}, "r²SCAN against HSE06": {"on_each_member's_sign": {"agree": 0, "disagree": 1, "too_close_to_tell": 1}, "on_each_pair's_order": {"agree": 1, "disagree": 0}, "mean_difference": -0.205, "mean_absolute_difference_as_percent_of_the_mean_size": 205.0, "mean_absolute_difference_in_changes_between_members_as_percent_of_their_mean_size": 15.0}}}, {"quantity": "the level 0/−1, in eV over the valence edge that each member names", "methods_and_checks": ["Plane-wave PAW DFT, with waves that fade out about a cutoff of 510 eV and end at 561, the one k-point (¼, ¼, ¼) and 0.01 eV of Gaussian smearing. The meta-GGA r²SCAN and the screened hybrid HSE06 each relaxed all the atoms, at a fixed lattice. Each cell is a periodic stack of 200 to 350 atoms or so, and a charge's images are corrected for in a model of layered dielectrics. Each charge has the lowest form that a search found near that site with the charge kept at the defect. Where a level lies outside the stack's gap, one of its charges is only metastable, and may lie several eV over a form that gives its carrier to the bands. A layer's band edges are calculated apart, in the same functional on a k-mesh, and lined up by the potential at its inner atoms. They are the bulk material's, and lack a thin layer's confinement, though a monolayer's are those of the lone sheet. A crystal's have r²SCAN's shift from spin–orbit coupling, which nothing else has, and a glass's lie in the tails of its bands. Against 10 measured levels of dangling bonds at Si and SiC under SiO₂, HSE06 was 0.58 eV off on average (28% of the gap). That failed our check, as it did no better between like cases than predicting no change. On Si its +1/0 levels were on average 0.31 eV too low (28%), and its 0/−1 levels 0.13 eV too high (12%). On SiC those of a C adatom over a second-layer C, which may not be the measured centre, were 2.01 eV too high (62%). Against 46 measured levels of main-group defects in bulk crystals, placed in the middle of such stacks' channels, HSE06 gave a value for 43, and was 0.13 eV off on average (7% of the gap). That missed our marks, but beat predicting no change between like cases. Against 24 measured levels of transition metals placed likewise, HSE06 was 0.18 eV off on average (13% of the gap). That passed our check. Against 9 measured levels in insulators, which are less surely assigned, HSE06 gave a value for 7, and was 0.54 eV off on average (8% of the insulator's calculated gap), mostly too low. That missed our marks, but beat predicting no change between like cases. Against 36 measured valence offsets at insulators, HSE06 was 0.73 eV off on average (36% of their size), mostly too low. That missed our marks, but beat predicting no change between like cases. HSE06's isotropic hyperfine couplings were a median of 22% from 9 measured ones. That missed our marks, but beat predicting no change between like cases."], "members": [{"member": "0%: a dangling bond on Si, backed by three Si (a centre of the Pb family), 0.8 Å into the Si from interface 2, Si(110) under SiO₂ (at H124), from the valence edge of Si", "HSE06": 1.14, "HISS": 1.47, "TASK": 1.03, "r²SCAN": 0.89}, {"member": "25%: a dangling bond on Si, backed by three Si (a centre of the Pb family), 0.8 Å into the Si₀.₇₅Ge₀.₂₅ from interface 2, strained Si₀.₇₅Ge₀.₂₅(110) under SiO₂ (at H124), from the valence edge of Si₀.₇₅Ge₀.₂₅", "HSE06": 0.85, "HISS": 1.17, "TASK": 0.77, "r²SCAN": 0.62}], "agreement": {"margin": 0.05, "HISS against HSE06": {"on_each_member's_sign": {"agree": 2, "disagree": 0}, "on_each_pair's_order": {"agree": 1, "disagree": 0}, "mean_difference": 0.325, "mean_absolute_difference_as_percent_of_the_mean_size": 32.7, "mean_absolute_difference_in_changes_between_members_as_percent_of_their_mean_size": 3.4}, "TASK against HSE06": {"on_each_member's_sign": {"agree": 2, "disagree": 0}, "on_each_pair's_order": {"agree": 1, "disagree": 0}, "mean_difference": -0.095, "mean_absolute_difference_as_percent_of_the_mean_size": 9.5, "mean_absolute_difference_in_changes_between_members_as_percent_of_their_mean_size": 10.3}, "r²SCAN against HSE06": {"on_each_member's_sign": {"agree": 2, "disagree": 0}, "on_each_pair's_order": {"agree": 1, "disagree": 0}, "mean_difference": -0.24, "mean_absolute_difference_as_percent_of_the_mean_size": 24.1, "mean_absolute_difference_in_changes_between_members_as_percent_of_their_mean_size": 6.9}}}, {"quantity": "the formation energy of charge +1, in eV, from the site with its H, with atoms exchanged with their elements and the Fermi level at the valence edge that each member names", "methods_and_checks": ["Plane-wave PAW DFT, with waves that fade out about a cutoff of 510 eV and end at 561, the one k-point (¼, ¼, ¼) and 0.01 eV of Gaussian smearing. The meta-GGA r²SCAN and the screened hybrid HSE06 each relaxed all the atoms, at a fixed lattice. Each cell is a periodic stack of 200 to 350 atoms or so, and a charge's images are corrected for in a model of layered dielectrics. Each charge has the lowest form that a search found near that site with the charge kept at the defect. Where a level lies outside the stack's gap, one of its charges is only metastable, and may lie several eV over a form that gives its carrier to the bands. A layer's band edges are calculated apart, in the same functional on a k-mesh, and lined up by the potential at its inner atoms. They are the bulk material's, and lack a thin layer's confinement, though a monolayer's are those of the lone sheet. A crystal's have r²SCAN's shift from spin–orbit coupling, which nothing else has, and a glass's lie in the tails of its bands. Against 10 measured levels of dangling bonds at Si and SiC under SiO₂, HSE06 was 0.58 eV off on average (28% of the gap). That failed our check, as it did no better between like cases than predicting no change. On Si its +1/0 levels were on average 0.31 eV too low (28%), and its 0/−1 levels 0.13 eV too high (12%). On SiC those of a C adatom over a second-layer C, which may not be the measured centre, were 2.01 eV too high (62%). Against 46 measured levels of main-group defects in bulk crystals, placed in the middle of such stacks' channels, HSE06 gave a value for 43, and was 0.13 eV off on average (7% of the gap). That missed our marks, but beat predicting no change between like cases. Against 24 measured levels of transition metals placed likewise, HSE06 was 0.18 eV off on average (13% of the gap). That passed our check. Against 9 measured levels in insulators, which are less surely assigned, HSE06 gave a value for 7, and was 0.54 eV off on average (8% of the insulator's calculated gap), mostly too low. That missed our marks, but beat predicting no change between like cases. Against 36 measured valence offsets at insulators, HSE06 was 0.73 eV off on average (36% of their size), mostly too low. That missed our marks, but beat predicting no change between like cases. HSE06's isotropic hyperfine couplings were a median of 22% from 9 measured ones. That missed our marks, but beat predicting no change between like cases."], "members": [{"member": "0%: a dangling bond on Si, backed by three Si (a centre of the Pb family), 0.8 Å into the Si from interface 2, Si(110) under SiO₂ (at H124), from the valence edge of Si", "HSE06": 0.93, "HISS": 0.92, "r²SCAN": 1.1}, {"member": "25%: a dangling bond on Si, backed by three Si (a centre of the Pb family), 0.8 Å into the Si₀.₇₅Ge₀.₂₅ from interface 2, strained Si₀.₇₅Ge₀.₂₅(110) under SiO₂ (at H124), from the valence edge of Si₀.₇₅Ge₀.₂₅", "HSE06": 1.13, "HISS": 1.14, "r²SCAN": 1.26}], "agreement": {"margin": 0.05, "all methods": {"on_each_member's_sign": {"agree": 2, "disagree": 0}, "on_each_pair's_order": {"agree": 1, "disagree": 0}}, "HISS against HSE06": {"on_each_member's_sign": {"agree": 2, "disagree": 0}, "on_each_pair's_order": {"agree": 1, "disagree": 0}, "mean_difference": 0.0, "mean_absolute_difference_as_percent_of_the_mean_size": 1.0, "mean_absolute_difference_in_changes_between_members_as_percent_of_their_mean_size": 10.0}, "r²SCAN against HSE06": {"on_each_member's_sign": {"agree": 2, "disagree": 0}, "on_each_pair's_order": {"agree": 1, "disagree": 0}, "mean_difference": 0.15, "mean_absolute_difference_as_percent_of_the_mean_size": 14.6, "mean_absolute_difference_in_changes_between_members_as_percent_of_their_mean_size": 20.0}}}, {"quantity": "the formation energy of charge 0, in eV, from the site with its H, with atoms exchanged with their elements", "methods_and_checks": ["Plane-wave PAW DFT, with waves that fade out about a cutoff of 510 eV and end at 561, the one k-point (¼, ¼, ¼) and 0.01 eV of Gaussian smearing. The meta-GGA r²SCAN and the screened hybrid HSE06 each relaxed all the atoms, at a fixed lattice. Each cell is a periodic stack of 200 to 350 atoms or so, and a charge's images are corrected for in a model of layered dielectrics. Each charge has the lowest form that a search found near that site with the charge kept at the defect. Where a level lies outside the stack's gap, one of its charges is only metastable, and may lie several eV over a form that gives its carrier to the bands. A layer's band edges are calculated apart, in the same functional on a k-mesh, and lined up by the potential at its inner atoms. They are the bulk material's, and lack a thin layer's confinement, though a monolayer's are those of the lone sheet. A crystal's have r²SCAN's shift from spin–orbit coupling, which nothing else has, and a glass's lie in the tails of its bands. Against 10 measured levels of dangling bonds at Si and SiC under SiO₂, HSE06 was 0.58 eV off on average (28% of the gap). That failed our check, as it did no better between like cases than predicting no change. On Si its +1/0 levels were on average 0.31 eV too low (28%), and its 0/−1 levels 0.13 eV too high (12%). On SiC those of a C adatom over a second-layer C, which may not be the measured centre, were 2.01 eV too high (62%). Against 46 measured levels of main-group defects in bulk crystals, placed in the middle of such stacks' channels, HSE06 gave a value for 43, and was 0.13 eV off on average (7% of the gap). That missed our marks, but beat predicting no change between like cases. Against 24 measured levels of transition metals placed likewise, HSE06 was 0.18 eV off on average (13% of the gap). That passed our check. Against 9 measured levels in insulators, which are less surely assigned, HSE06 gave a value for 7, and was 0.54 eV off on average (8% of the insulator's calculated gap), mostly too low. That missed our marks, but beat predicting no change between like cases. Against 36 measured valence offsets at insulators, HSE06 was 0.73 eV off on average (36% of their size), mostly too low. That missed our marks, but beat predicting no change between like cases. HSE06's isotropic hyperfine couplings were a median of 22% from 9 measured ones. That missed our marks, but beat predicting no change between like cases."], "members": [{"member": "0%: a dangling bond on Si, backed by three Si (a centre of the Pb family), 0.8 Å into the Si from interface 2, Si(110) under SiO₂ (at H124), from the valence edge of Si", "HSE06": 1.09, "HISS": 1.16, "r²SCAN": 1.04}, {"member": "25%: a dangling bond on Si, backed by three Si (a centre of the Pb family), 0.8 Å into the Si₀.₇₅Ge₀.₂₅ from interface 2, strained Si₀.₇₅Ge₀.₂₅(110) under SiO₂ (at H124), from the valence edge of Si₀.₇₅Ge₀.₂₅", "HSE06": 1.08, "HISS": 1.16, "r²SCAN": 1.03}], "agreement": {"margin": 0.05, "all methods": {"on_each_member's_sign": {"agree": 2, "disagree": 0}, "on_each_pair's_order": {"agree": 0, "disagree": 0, "too_close_to_tell": 1}}, "HISS against HSE06": {"on_each_member's_sign": {"agree": 2, "disagree": 0}, "on_each_pair's_order": {"agree": 0, "disagree": 0, "too_close_to_tell": 1}, "mean_difference": 0.075, "mean_absolute_difference_as_percent_of_the_mean_size": 6.9, "mean_absolute_difference_in_changes_between_members_as_percent_of_their_mean_size": null}, "r²SCAN against HSE06": {"on_each_member's_sign": {"agree": 2, "disagree": 0}, "on_each_pair's_order": {"agree": 0, "disagree": 0, "too_close_to_tell": 1}, "mean_difference": -0.05, "mean_absolute_difference_as_percent_of_the_mean_size": 4.6, "mean_absolute_difference_in_changes_between_members_as_percent_of_their_mean_size": null}}}, {"quantity": "the formation energy of charge −1, in eV, from the site with its H, with atoms exchanged with their elements and the Fermi level at the valence edge that each member names", "methods_and_checks": ["Plane-wave PAW DFT, with waves that fade out about a cutoff of 510 eV and end at 561, the one k-point (¼, ¼, ¼) and 0.01 eV of Gaussian smearing. The meta-GGA r²SCAN and the screened hybrid HSE06 each relaxed all the atoms, at a fixed lattice. Each cell is a periodic stack of 200 to 350 atoms or so, and a charge's images are corrected for in a model of layered dielectrics. Each charge has the lowest form that a search found near that site with the charge kept at the defect. Where a level lies outside the stack's gap, one of its charges is only metastable, and may lie several eV over a form that gives its carrier to the bands. A layer's band edges are calculated apart, in the same functional on a k-mesh, and lined up by the potential at its inner atoms. They are the bulk material's, and lack a thin layer's confinement, though a monolayer's are those of the lone sheet. A crystal's have r²SCAN's shift from spin–orbit coupling, which nothing else has, and a glass's lie in the tails of its bands. Against 10 measured levels of dangling bonds at Si and SiC under SiO₂, HSE06 was 0.58 eV off on average (28% of the gap). That failed our check, as it did no better between like cases than predicting no change. On Si its +1/0 levels were on average 0.31 eV too low (28%), and its 0/−1 levels 0.13 eV too high (12%). On SiC those of a C adatom over a second-layer C, which may not be the measured centre, were 2.01 eV too high (62%). Against 46 measured levels of main-group defects in bulk crystals, placed in the middle of such stacks' channels, HSE06 gave a value for 43, and was 0.13 eV off on average (7% of the gap). That missed our marks, but beat predicting no change between like cases. Against 24 measured levels of transition metals placed likewise, HSE06 was 0.18 eV off on average (13% of the gap). That passed our check. Against 9 measured levels in insulators, which are less surely assigned, HSE06 gave a value for 7, and was 0.54 eV off on average (8% of the insulator's calculated gap), mostly too low. That missed our marks, but beat predicting no change between like cases. Against 36 measured valence offsets at insulators, HSE06 was 0.73 eV off on average (36% of their size), mostly too low. That missed our marks, but beat predicting no change between like cases. HSE06's isotropic hyperfine couplings were a median of 22% from 9 measured ones. That missed our marks, but beat predicting no change between like cases."], "members": [{"member": "0%: a dangling bond on Si, backed by three Si (a centre of the Pb family), 0.8 Å into the Si from interface 2, Si(110) under SiO₂ (at H124), from the valence edge of Si", "HSE06": 2.23, "HISS": 2.64, "r²SCAN": 1.93}, {"member": "25%: a dangling bond on Si, backed by three Si (a centre of the Pb family), 0.8 Å into the Si₀.₇₅Ge₀.₂₅ from interface 2, strained Si₀.₇₅Ge₀.₂₅(110) under SiO₂ (at H124), from the valence edge of Si₀.₇₅Ge₀.₂₅", "HSE06": 1.94, "HISS": 2.33, "r²SCAN": 1.66}], "agreement": {"margin": 0.05, "all methods": {"on_each_member's_sign": {"agree": 2, "disagree": 0}, "on_each_pair's_order": {"agree": 1, "disagree": 0}}, "HISS against HSE06": {"on_each_member's_sign": {"agree": 2, "disagree": 0}, "on_each_pair's_order": {"agree": 1, "disagree": 0}, "mean_difference": 0.4, "mean_absolute_difference_as_percent_of_the_mean_size": 19.2, "mean_absolute_difference_in_changes_between_members_as_percent_of_their_mean_size": 6.9}, "r²SCAN against HSE06": {"on_each_member's_sign": {"agree": 2, "disagree": 0}, "on_each_pair's_order": {"agree": 1, "disagree": 0}, "mean_difference": -0.29, "mean_absolute_difference_as_percent_of_the_mean_size": 13.9, "mean_absolute_difference_in_changes_between_members_as_percent_of_their_mean_size": 6.9}}}]}